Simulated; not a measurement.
{"material": "MoRh₃ on F-terminated diamond(001)", "family": "contacts to diamond", "design": {"semiconductor": "diamond", "face": "(001)", "contact": "MoRh3", "termination": "F"}, "name": "MoRh₃ on F-terminated diamond(001)", "semiconductor": "diamond", "semiconductor_face": "(001)", "contact": "MoRh3", "contact_structure": "relaxed from COD 1523677", "contact_space_group": "P6_3/mmc", "spin": "none, so any magnetic order is left out", "terminating_element": "F", "segregated_element": null, "method": "Periodic cells of alternating semiconductor and contact, each with two interfaces and its own orientation of the contact, which takes the strain. The learned potential PET-MAD chose each cell's endings and arrangement. Our DFT code then relaxed all but the semiconductor's middle in r²SCAN (PAW, 480 eV). A barrier joins r²SCAN's Fermi level to the bulk's HSE06 band edges through the electrostatic potential in that middle, with spin–orbit coupling in the valence edge. It and the interface energy are means of the cell's two interfaces. The interface energy is against the bulk semiconductor and the strained contact, whose strain energy is the learned potential's, at the chemical potentials given, which are in the middle of any range that is left free, and against the pure element for any added atoms. That with no reservoir has each cell at the potentials that favour it least, of those that the two crystals allow. A relaxation has settled once its forces are under 0.12 eV/Å and the next step promises under 0.03 eV, or once they are under 0.35 eV/Å and two steps have gained under 0.03 eV.", "check_against_measurements": {"summary": "This method failed its comparison with measurements on such contacts. Against published hole barriers of 38 contacts on bare or terminated diamond, it was 0.62 eV off (root mean square), and 0.31 eV too high on average. The difference between two contacts or terminations was 0.66 eV off, which ties with the 0.67 eV of predicting none. Compounds and interface energies are unchecked. That comparison came before terminated faces were made to keep their order, and a rerun of most of those cases was no better. The calculated gap is 5.30 eV, against a measured 5.47 (as quoted by Baumann and Nemanich, Journal of Applied Physics 83, 2072, 1998). So these values are this method's, and aren't known to be a real contact's.", "properties": {}}, "notes": ["with one cell, the barrier is that of the arrangement found, and another search could give a different one", "the interface energy includes the added atoms' binding, against their own gas or crystal, so it can be negative", "every interface is clean and at 0 K; the search lets the outer 3 to 4 Å of each crystal mix, which for a reactive metal can take up most or all of the contact, as that may be only 11 Å thick", "the search is short and can miss the lowest arrangement, and the barriers have no image lowering or band bending", "the k-mesh is shifted to leave out the zone's centre, so states at a band's very edge aren't sampled; a negative barrier means that the Fermi level lies in the band, and its size is rough", "VASP supplied the band edges' small steps from the k-mesh to the true extrema, and the spin–orbit shift", "each face has one terminating atom for each of its outer atoms, and the search favoured arrangements that keep that layer on it under the contact"], "electron_barrier_eV": 1.25, "hole_barrier_eV": 4.04, "hse06_band_gap_eV": 5.3, "interface_energy_J_per_m2": -1.48, "interface_energy_with_no_reservoir_J_per_m2": -1.48, "values_are": "means over the cells", "cells_without_a_result": 0, "barrier_standard_error_eV": 0.23, "barrier_standard_error_is": "from the 0.23 eV by which such a contact's cells usually scatter", "chemical_potentials_against_the_elements_eV": {"C": 0.0, "Mo": -0.52, "Rh": -0.17}, "cells": [{"contact_face": "(11-21)", "contact_strains_percent": [6.5, -1.7], "area_angstrom2": 50.7, "formula": "C176F16Mo12Rh36", "electron_barrier_eV": 1.25, "hole_barrier_eV": 4.04, "interface_energy_J_per_m2": -1.48, "k_mesh": [4, 4, 1], "largest_force_eV_per_angstrom": 0.273, "relaxation_settled": true, "thickest_mixed_layer_angstrom": 0.0, "contact_atoms": 48, "contact_atoms_over_3.6_angstrom_from_the_semiconductors": 48, "structure_from_the_learned_potential": {"lattice_angstrom": [[5.035, 5.035, 0.0], [-5.035, 5.035, 0.0], [-0.0, -1.072, 38.136]], "species": ["Rh", "Rh", "Rh", "Mo", "Mo", "Rh", "Rh", "Rh", "Rh", "Mo", "Rh", "Rh", "F", "F", "F", "F", "F", "F", "F", "F", "C", "C", "C", "C", "C", "C", "C", "C", "C", "C", "C", "C", "C", "C", "C", "C", "C", "C", "C", "C", "C", "C", "C", "C", "C", "C", "C", "C", "C", "C", "C", "C", "C", "C", "C", "C", "C", "C", "C", "C", "C", "C", "C", "C", "C", "C", "C", "C", "C", "C", "C", "C", "C", "C", "C", "C", "C", "C", "C", "C", "C", "C", "C", "C", "C", "C", "C", "C", "C", "C", "C", "C", "C", "C", "C", "C", "C", "C", "C", "C", "C", "C", "C", "C", "C", "C", "C", "C", "C", "C", "C", "C", "C", "C", "C", "C", "C", "C", "C", "C", "C", "C", "C", "C", "C", "C", "C", "C", "C", "C", "C", "C", "C", "C", "C", "C", "C", "C", "C", "C", "C", "C", "C", "C", "C", "C", "C", "C", "C", "C", "C", "C", "C", "C", "C", "C", "C", "C", "C", "C", "C", "C", "C", "C", "C", "C", "C", "C", "C", "C", "C", "C", "C", "C", "C", "C", "C", "C", "C", "C", "C", "C", "C", "C", "C", "C", "C", "C", "C", "C", "C", "C", "C", "C", "C", "C", "F", "F", "F", "F", "F", "F", "F", "F", "Rh", "Rh", "Mo", "Rh", "Rh", "Rh", "Rh", "Mo", "Mo", "Rh", "Rh", "Rh", "Rh", "Rh", "Mo", "Rh", "Rh", "Rh", "Mo", "Rh", "Rh", "Rh", "Mo", "Rh", "Rh", "Rh", "Mo", "Rh", "Rh", "Rh", "Mo", "Rh", "Rh", "Rh", "Mo", "Rh"], "cartesian_positions_angstrom": [[0.394, 4.901, -14.718], [-0.462, 2.371, -14.688], [-4.51, 4.896, -14.62], [-0.354, 7.422, -14.584], [2.95, 5.612, -13.492], [1.979, 3.162, -13.484], [-2.013, 5.666, -13.489], [-2.757, 3.123, -13.422], [-0.561, 8.775, -12.531], [-0.38, 3.796, -12.537], [0.66, 6.157, -12.473], [0.247, 1.322, -12.42], [-1.252, 3.777, -10.139], [1.256, 3.779, -10.104], [-1.268, 6.306, -10.099], [-3.756, 6.288, -10.095], [-3.752, 3.778, -10.095], [3.766, 6.292, -10.089], [3.749, 3.772, -10.083], [1.299, 6.315, -10.082], [-0.806, 6.3, -8.815], [-0.803, 3.778, -8.817], [0.805, 3.776, -8.808], [0.811, 8.81, -8.813], [0.806, 1.254, -8.805], [-0.804, 1.255, -8.804], [0.804, 6.296, -8.799], [-0.8, 8.812, -8.799], [-1.18, 5.038, -8.03], [-1.185, 2.519, -8.029], [1.181, 2.515, -8.022], [-1.179, 7.554, -8.017], [1.179, 5.037, -8.018], [-3.859, 5.033, -8.017], [1.18, 7.554, -8.017], [3.854, 5.034, -8.014], [2.516, 7.554, -7.204], [2.516, 5.034, -7.201], [2.518, 2.51, -7.205], [-2.518, 5.028, -7.208], [0.0, 7.551, -7.032], [-0.003, 5.034, -7.033], [-5.037, 5.032, -7.03], [-0.002, 2.519, -7.038], [-2.517, 3.775, -6.277], [2.516, 6.294, -6.278], [2.514, 3.771, -6.282], [-2.52, 6.288, -6.279], [-0.002, 8.809, -6.175], [-0.002, 3.775, -6.179], [-0.001, 1.258, -6.18], [-0.002, 6.293, -6.175], [-3.765, 6.293, -5.338], [-3.764, 3.775, -5.337], [-1.272, 3.778, -5.338], [3.762, 6.293, -5.338], [1.272, 6.294, -5.337], [-1.275, 6.293, -5.337], [3.757, 3.774, -5.34], [1.271, 3.776, -5.34], [1.272, 2.518, -4.451], [-3.762, 5.034, -4.449], [-1.271, 2.518, -4.45], [-1.274, 5.035, -4.449], [1.271, 5.033, -4.451], [-1.271, 7.554, -4.45], [3.766, 5.032, -4.45], [1.271, 7.552, -4.448], [0.0, 0.0, -3.561], [0.0, 2.518, -3.561], [-2.518, 2.518, -3.561], [-2.518, 5.036, -3.561], [2.518, 2.518, -3.561], [2.518, 5.036, -3.561], [0.0, 5.036, -3.561], [0.0, 7.553, -3.561], [0.0, 1.259, -2.67], [0.0, 3.777, -2.67], [-2.518, 3.777, -2.67], [-2.518, 6.294, -2.67], [2.518, 3.777, -2.67], [2.518, 6.294, -2.67], [0.0, 6.294, -2.67], [0.0, 8.812, -2.67], [-3.777, 3.777, -1.78], [1.259, 1.259, -1.78], [-1.259, 1.259, -1.78], [-1.259, 3.777, -1.78], [-1.259, 6.294, -1.78], [3.777, 3.777, -1.78], [1.259, 3.777, -1.78], [1.259, 6.294, -1.78], [-3.777, 5.036, -0.89], [1.259, 2.518, -0.89], [-1.259, 2.518, -0.89], [-1.259, 5.036, -0.89], [-1.259, 7.553, -0.89], [3.777, 5.036, -0.89], [1.259, 5.036, -0.89], [1.259, 7.553, -0.89], [-2.518, 2.518, 0.0], [-2.518, 5.036, 0.0], [0.0, 0.0, 0.0], [0.0, 2.518, 0.0], [0.0, 5.036, 0.0], [0.0, 7.553, 0.0], [2.518, 2.518, 0.0], [2.518, 5.036, 0.0], [-2.518, 3.777, 0.89], [-2.518, 6.294, 0.89], [0.0, 1.259, 0.89], [0.0, 3.777, 0.89], [0.0, 6.294, 0.89], [0.0, 8.812, 0.89], [2.518, 3.777, 0.89], [2.518, 6.294, 0.89], [-1.259, 1.259, 1.78], [-1.259, 3.777, 1.78], [-3.777, 3.777, 1.78], [1.259, 1.259, 1.78], [1.259, 3.777, 1.78], [1.259, 6.294, 1.78], [-1.259, 6.294, 1.78], [3.777, 3.777, 1.78], [-1.259, 2.518, 2.67], [-1.259, 5.036, 2.67], [-3.777, 5.036, 2.67], [1.259, 2.518, 2.67], [1.259, 5.036, 2.67], [1.259, 7.553, 2.67], [-1.259, 7.553, 2.67], [3.777, 5.036, 2.67], [0.0, 0.0, 3.561], [0.0, 2.518, 3.561], [-2.518, 2.518, 3.561], [-2.518, 5.036, 3.561], [2.518, 2.518, 3.561], [2.518, 5.036, 3.561], [0.0, 5.036, 3.561], [0.0, 7.553, 3.561], [-0.0, 6.294, 4.444], [-0.001, 8.811, 4.444], [0.001, 1.26, 4.443], [-0.002, 3.777, 4.445], [-2.52, 3.776, 4.453], [-2.519, 6.294, 4.453], [2.518, 3.776, 4.456], [2.519, 6.294, 4.457], [1.245, 8.814, 5.339], [1.245, 6.292, 5.339], [1.245, 1.262, 5.34], [-1.245, 8.81, 5.339], [-1.247, 6.295, 5.339], [-1.248, 3.778, 5.339], [1.244, 3.778, 5.338], [-1.243, 1.259, 5.339], [1.24, 2.519, 6.23], [-3.792, 5.038, 6.226], [1.244, 7.552, 6.225], [-1.244, 2.519, 6.226], [3.791, 5.035, 6.226], [1.244, 5.034, 6.229], [-1.247, 7.553, 6.229], [-1.247, 5.038, 6.227], [2.517, 7.553, 7.064], [-2.518, 5.037, 7.063], [2.515, 2.52, 7.067], [2.517, 5.035, 7.066], [-0.004, 2.521, 7.17], [-0.002, 5.037, 7.166], [5.036, 5.035, 7.168], [-0.001, 7.551, 7.168], [-2.519, 3.778, 7.92], [2.516, 6.296, 7.917], [-2.517, 6.299, 7.924], [2.516, 3.776, 7.925], [-0.004, 3.777, 8.097], [-0.0, 1.26, 8.094], [-0.004, 6.294, 8.098], [-0.004, 8.809, 8.095], [1.341, 6.296, 8.904], [-3.699, 3.774, 8.903], [-3.698, 6.294, 8.91], [3.692, 6.298, 8.901], [1.337, 3.777, 8.913], [-1.343, 3.776, 8.906], [-1.34, 6.293, 8.918], [3.692, 3.777, 8.917], [1.709, 5.04, 9.694], [-3.322, 5.03, 9.688], [1.709, 7.554, 9.7], [-1.719, 2.518, 9.692], [1.709, 2.517, 9.702], [-1.714, 5.029, 9.705], [-1.726, 7.551, 9.704], [3.316, 5.042, 9.696], [1.227, 5.044, 10.978], [-3.816, 5.023, 10.97], [1.23, 7.562, 10.978], [-1.225, 2.519, 10.972], [3.786, 5.046, 10.978], [-1.25, 5.023, 10.985], [1.259, 2.526, 10.997], [-1.277, 7.555, 11.027], [2.264, 4.987, 13.3], [-3.171, 5.187, 13.35], [-2.135, 7.55, 13.414], [-1.959, 2.569, 13.413], [0.241, 8.227, 14.294], [-0.503, 5.682, 14.367], [0.536, 3.149, 14.359], [-0.431, 0.702, 14.367], [-2.162, 3.929, 15.463], [1.994, 6.45, 15.502], [2.979, 3.942, 15.566], [-2.908, 6.448, 15.596], [0.425, 4.586, 16.653], [-0.508, 2.086, 16.618], [-0.396, 7.103, 16.584], [0.429, 9.645, 16.633], [2.084, 2.819, 17.827], [-2.028, 5.342, 17.836], [2.89, 5.356, 17.828], [2.099, 7.873, 17.796], [0.422, 0.989, 18.899], [-0.482, 8.554, 18.931], [-0.39, 3.518, 18.931], [0.445, 6.043, 18.92], [-2.959, 4.233, 20.092], [3.002, 6.757, 20.084], [-2.13, 6.762, 20.084], [2.098, 4.253, 20.113], [0.423, 7.439, 21.218], [-0.488, 4.934, 21.177], [4.662, 4.923, 21.186], [0.438, 2.421, 21.186], [2.093, 5.664, 22.378], [3.027, 3.15, 22.393], [-2.123, 3.177, 22.426], [-2.944, 5.687, 22.361]]}, "structure_relaxed_in_r2scan": {"lattice_angstrom": [[5.035, 5.035, 0.0], [-5.035, 5.035, 0.0], [-0.023, -0.994, 39.404]], "species": ["Rh", "Rh", "Rh", "Mo", "Mo", "Rh", "Rh", "Rh", "Rh", "Mo", "Rh", "Rh", "F", "F", "F", "F", "F", "F", "F", "F", "C", "C", "C", "C", "C", "C", "C", "C", "C", "C", "C", "C", "C", "C", "C", "C", "C", "C", "C", "C", "C", "C", "C", "C", "C", "C", "C", "C", "C", "C", "C", "C", "C", "C", "C", "C", "C", "C", "C", "C", "C", "C", "C", "C", "C", "C", "C", "C", "C", "C", "C", "C", "C", "C", "C", "C", "C", "C", "C", "C", "C", "C", "C", "C", "C", "C", "C", "C", "C", "C", "C", "C", "C", "C", "C", "C", "C", "C", "C", "C", "C", "C", "C", "C", "C", "C", "C", "C", "C", "C", "C", "C", "C", "C", "C", "C", "C", "C", "C", "C", "C", "C", "C", "C", "C", "C", "C", "C", "C", "C", "C", "C", "C", "C", "C", "C", "C", "C", "C", "C", "C", "C", "C", "C", "C", "C", "C", "C", "C", "C", "C", "C", "C", "C", "C", "C", "C", "C", "C", "C", "C", "C", "C", "C", "C", "C", "C", "C", "C", "C", "C", "C", "C", "C", "C", "C", "C", "C", "C", "C", "C", "C", "C", "C", "C", "C", "C", "C", "C", "C", "C", "C", "C", "C", "C", "C", "F", "F", "F", "F", "F", "F", "F", "F", "Rh", "Rh", "Mo", "Rh", "Rh", "Rh", "Rh", "Mo", "Mo", "Rh", "Rh", "Rh", "Rh", "Rh", "Mo", "Rh", "Rh", "Rh", "Mo", "Rh", "Rh", "Rh", "Mo", "Rh", "Rh", "Rh", "Mo", "Rh", "Rh", "Rh", "Mo", "Rh", "Rh", "Rh", "Mo", "Rh"], "cartesian_positions_angstrom": [[0.425, 4.886, -15.437], [-0.439, 2.31, -15.397], [-4.44, 4.845, -15.338], [-0.368, 7.388, -15.354], [2.917, 5.563, -14.163], [1.987, 3.13, -14.174], [-1.989, 5.662, -14.183], [-2.714, 3.099, -14.112], [-0.503, 8.758, -13.247], [-0.291, 3.826, -13.298], [0.577, 6.242, -13.205], [0.186, 1.314, -13.137], [-1.259, 3.775, -10.113], [1.257, 3.772, -10.096], [-1.266, 6.296, -10.094], [-3.77, 6.29, -10.107], [-3.783, 3.781, -10.104], [3.78, 6.294, -10.099], [3.767, 3.78, -10.107], [1.273, 6.295, -10.105], [-0.81, 6.293, -8.827], [-0.811, 3.774, -8.833], [0.807, 3.776, -8.826], [0.808, 8.81, -8.833], [0.812, 1.254, -8.834], [-0.808, 1.258, -8.828], [0.81, 6.295, -8.836], [-0.811, 8.811, -8.835], [-1.182, 5.031, -8.026], [-1.181, 2.518, -8.025], [1.18, 2.514, -8.028], [-1.184, 7.554, -8.026], [1.182, 5.038, -8.029], [-3.853, 5.032, -8.028], [1.18, 7.552, -8.028], [3.854, 5.034, -8.026], [2.516, 7.549, -7.214], [2.517, 5.029, -7.212], [2.516, 2.518, -7.212], [-2.518, 5.035, -7.212], [-0.001, 7.552, -7.041], [-0.0, 5.034, -7.04], [-5.035, 5.035, -7.04], [-0.001, 2.517, -7.038], [-2.52, 3.773, -6.29], [2.518, 6.29, -6.288], [2.519, 3.774, -6.283], [-2.52, 6.293, -6.286], [-0.002, 8.811, -6.184], [-0.001, 3.776, -6.182], [0.0, 1.258, -6.183], [0.001, 6.293, -6.184], [-3.764, 6.294, -5.342], [-3.764, 3.775, -5.347], [-1.275, 3.774, -5.346], [3.763, 6.293, -5.344], [1.273, 6.291, -5.344], [-1.272, 6.292, -5.345], [3.765, 3.777, -5.342], [1.271, 3.775, -5.344], [1.271, 2.518, -4.451], [-3.764, 5.032, -4.453], [-1.271, 2.516, -4.452], [-1.272, 5.032, -4.453], [1.271, 5.033, -4.451], [-1.271, 7.551, -4.453], [3.765, 5.036, -4.451], [1.271, 7.552, -4.454], [0.0, 0.0, -3.561], [0.0, 2.518, -3.561], [-2.518, 2.518, -3.561], [-2.518, 5.036, -3.561], [2.518, 2.518, -3.561], [2.518, 5.036, -3.561], [0.0, 5.036, -3.561], [0.0, 7.553, -3.561], [0.0, 1.259, -2.67], [0.0, 3.777, -2.67], [-2.518, 3.777, -2.67], [-2.518, 6.294, -2.67], [2.518, 3.777, -2.67], [2.518, 6.294, -2.67], [0.0, 6.294, -2.67], [0.0, 8.812, -2.67], [-3.777, 3.777, -1.78], [1.259, 1.259, -1.78], [-1.259, 1.259, -1.78], [-1.259, 3.777, -1.78], [-1.259, 6.294, -1.78], [3.777, 3.777, -1.78], [1.259, 3.777, -1.78], [1.259, 6.294, -1.78], [-3.777, 5.036, -0.89], [1.259, 2.518, -0.89], [-1.259, 2.518, -0.89], [-1.259, 5.036, -0.89], [-1.259, 7.553, -0.89], [3.777, 5.036, -0.89], [1.259, 5.036, -0.89], [1.259, 7.553, -0.89], [-2.518, 2.518, 0.0], [-2.518, 5.036, 0.0], [0.0, 0.0, 0.0], [0.0, 2.518, 0.0], [0.0, 5.036, 0.0], [0.0, 7.553, 0.0], [2.518, 2.518, 0.0], [2.518, 5.036, 0.0], [-2.518, 3.777, 0.89], [-2.518, 6.294, 0.89], [0.0, 1.259, 0.89], [0.0, 3.777, 0.89], [0.0, 6.294, 0.89], [0.0, 8.812, 0.89], [2.518, 3.777, 0.89], [2.518, 6.294, 0.89], [-1.259, 1.259, 1.78], [-1.259, 3.777, 1.78], [-3.777, 3.777, 1.78], [1.259, 1.259, 1.78], [1.259, 3.777, 1.78], [1.259, 6.294, 1.78], [-1.259, 6.294, 1.78], [3.777, 3.777, 1.78], [-1.259, 2.518, 2.67], [-1.259, 5.036, 2.67], [-3.777, 5.036, 2.67], [1.259, 2.518, 2.67], [1.259, 5.036, 2.67], [1.259, 7.553, 2.67], [-1.259, 7.553, 2.67], [3.777, 5.036, 2.67], [0.0, 0.0, 3.561], [0.0, 2.518, 3.561], [-2.518, 2.518, 3.561], [-2.518, 5.036, 3.561], [2.518, 2.518, 3.561], [2.518, 5.036, 3.561], [0.0, 5.036, 3.561], [0.0, 7.553, 3.561], [0.0, 6.294, 4.441], [-0.002, 8.813, 4.44], [0.001, 1.259, 4.442], [0.003, 3.776, 4.443], [-2.518, 3.776, 4.454], [-2.515, 6.294, 4.454], [2.519, 3.776, 4.452], [2.517, 6.295, 4.452], [1.242, 8.814, 5.338], [1.245, 6.294, 5.338], [1.246, 1.259, 5.339], [-1.244, 8.812, 5.34], [-1.242, 6.294, 5.34], [-1.244, 3.778, 5.337], [1.248, 3.774, 5.34], [-1.245, 1.258, 5.337], [1.248, 2.516, 6.23], [-3.789, 5.036, 6.231], [1.245, 7.554, 6.226], [-1.243, 2.518, 6.225], [3.788, 5.036, 6.228], [1.244, 5.035, 6.227], [-1.247, 7.554, 6.229], [-1.242, 5.035, 6.229], [2.519, 7.554, 7.06], [-2.514, 5.035, 7.064], [2.518, 2.516, 7.067], [2.516, 5.036, 7.064], [0.001, 2.516, 7.167], [0.001, 5.036, 7.17], [5.033, 5.036, 7.168], [0.001, 7.555, 7.166], [-2.518, 3.775, 7.914], [2.517, 6.296, 7.914], [-2.521, 6.293, 7.917], [2.516, 3.777, 7.915], [0.002, 3.775, 8.092], [0.002, 1.26, 8.094], [-0.001, 6.296, 8.092], [0.0, 8.812, 8.093], [1.337, 6.294, 8.902], [-3.697, 3.775, 8.903], [-3.698, 6.295, 8.909], [3.698, 6.296, 8.901], [1.337, 3.778, 8.906], [-1.336, 3.776, 8.901], [-1.339, 6.293, 8.903], [3.696, 3.778, 8.904], [1.708, 5.037, 9.711], [-3.329, 5.034, 9.709], [1.708, 7.551, 9.71], [-1.709, 2.519, 9.707], [1.707, 2.52, 9.711], [-1.709, 5.032, 9.708], [-1.712, 7.552, 9.704], [3.326, 5.039, 9.705], [1.255, 5.033, 10.98], [-3.788, 5.04, 10.976], [1.255, 7.546, 10.976], [-1.26, 2.517, 10.978], [3.778, 5.033, 10.971], [-1.253, 5.036, 10.973], [1.252, 2.52, 10.977], [-1.257, 7.557, 10.977], [2.341, 4.96, 13.876], [-3.075, 5.069, 13.94], [-2.2, 7.48, 14.037], [-1.999, 2.546, 13.985], [0.22, 8.207, 14.853], [-0.505, 5.645, 14.92], [0.55, 3.14, 14.915], [-0.381, 0.707, 14.906], [-2.13, 3.919, 16.09], [1.945, 6.461, 16.078], [2.974, 3.961, 16.132], [-2.925, 6.42, 16.176], [0.409, 4.599, 17.218], [-0.498, 2.079, 17.205], [-0.398, 7.126, 17.16], [0.428, 9.646, 17.187], [2.067, 2.832, 18.396], [-2.001, 5.355, 18.425], [2.881, 5.375, 18.382], [2.092, 7.896, 18.379], [0.426, 0.998, 19.479], [-0.512, 8.571, 19.486], [-0.374, 3.53, 19.492], [0.465, 6.07, 19.48], [-2.986, 4.244, 20.664], [3.026, 6.777, 20.656], [-2.147, 6.784, 20.653], [2.087, 4.279, 20.665], [0.422, 7.455, 21.764], [-0.52, 4.96, 21.718], [4.669, 4.938, 21.763], [0.446, 2.445, 21.748], [2.083, 5.704, 22.956], [3.012, 3.202, 22.941], [-2.123, 3.188, 22.985], [-2.93, 5.717, 22.926]]}}], "run_times": ["structure search with the learned potential PET-MAD (240 atoms): 1,713 s on 16 vCPUs (AMD EPYC).", "r²SCAN relaxation in our DFT code (240 atoms): 897 s on 16 vCPUs (Intel Xeon).", "r²SCAN single point in our DFT code (240 atoms): 2,647 s on 16 vCPUs (Intel Xeon)."]}